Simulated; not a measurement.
{"formula": "MgMnMo2N4", "space_group": "P2/c", "property": "magnetic ground state among collinear orders", "method": {"name": "r²SCAN", "program": "dft", "known_error": "On insulators without a U in our tests, it told rightly whether a magnet has a net moment or is an antiferromagnet in 124 of 135, missed measured ordered moments by 0.4 μB on average, and gave an order to 9 of 22 that really have none. Its competing phases and elements may have used any of our builds. Put on one zero, their energies agreed within 0.13 meV per atom in nine of ten, but about one magnetic run in fifty ended in another state."}, "notes": ["The moments are spins alone, and a site's is that within a sphere whose radius is about 0.4 of its atom's shortest bond.", "A label such as N2 counts that element's sites, in the structure's order."], "caution": "Some of these results are doubtful; see the notes after them.", "structure": {"cell": {"a": 10.93, "b": 2.896, "c": 5.026, "beta": 90.03}, "sites": [["Mg", "2e", 0, 0.2499, 0.25], ["Mn", "2f", 0.5, 0.2094, 0.25], ["Mo", "4g", 0.248, 0.2503, 0.2504], ["N", "4g", 0.1283, 0.25, 0.5834], ["N", "4g", 0.3668, 0.2522, 0.5836]], "relaxed_in": "r²SCAN", "starting_structure": "a calculated one from the Open Quantum Materials Database"}, "values": {"magnetic_order": "antiferromagnetic", "kind_of_order_is_decided_in_this_method": true, "net_moment_μB_per_formula_unit": 0.0, "site_moments_μB": {"Mn": [3.81, -3.81], "Mo": [0.05, -0.05], "N2": [0.03, -0.03]}, "list_of_orders": [{"order": "the ground state's order (spins opposed in 2/3 of the Mn–Mn pairs at 2.91 Å, 1/3 at 5.04 Å and all at 10.97 Å)", "energy_meV_per_magnetic_atom": -256}, {"order": "spins opposed in 2/3 of the Mn–Mn pairs at 2.91 Å, 1/3 at 5.04 Å and half at 10.97 Å", "energy_meV_per_magnetic_atom": -256}, {"order": "spins opposed in 2/3 of the Mn–Mn pairs at 2.91 Å, 1/3 at 5.04 Å and none at 10.97 Å", "energy_meV_per_magnetic_atom": -256}, {"order": "spins opposed in 2/3 of the Mn–Mn pairs at 2.91 Å, 2/3 at 5.04 Å and all at 10.97 Å", "energy_meV_per_magnetic_atom": -248}, {"order": "parallel spins", "energy_meV_per_magnetic_atom": 0}]}, "ground_state": {"method": "r²SCAN", "program": "dft", "energy_above_hull_meV_per_atom": 51}, "notes_on_the_results": {"notes": ["By their coarse meshes of k-points, the list's energies can be several meV off.", "The crystal's relaxation began in space group P-3m1 with 8 atoms in the primitive cell, and didn't keep that symmetry.", "Spins are opposed in all of the Mn–Mn pairs at 2.79 Å and in all at 2.90 Å. The spins form (110) layers 1.2 to 1.6 Å apart, two up and two down.", "This is the lowest state found from eight collinear starts. The list's distances and energies, per Mn, are from rougher runs with fewer k-points, on the structure relaxed from parallel spins. With the two compared states relaxed and with the full k-points, this state lies 291 meV per Mn below parallel spins. The list leaves out further states, from −248 up. In the list, the state at 0 is a metal.", "By our own fit to the orders' energies, the Mn–Mn pairs at 2.91 Å favour opposed spins, yet this order has 1/3 of them parallel. So a non-collinear order, which this search leaves out, is likely to be lower on the undistorted crystal, although this order's distortion can make up for that.", "Without a U, the gap in r²SCAN of a compound with moments on an open d shell can be several times too narrow."]}}